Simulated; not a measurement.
{"formula": "ZrNi4Al3", "space_group": "R-3m", "property": "plasma frequency and Fermi velocity", "method": {"name": "r²SCAN", "program": "The DFT code and BoltzTraP2 26.3.1", "known_error": "In our tests on 28 metals, its plasma frequencies missed the measured ones by 13% in the median and were mostly too high, most of all in the magnets Fe and FeSn, at 1.7 and 2.6 times the measured."}, "notes": ["BoltzTraP2 interpolated the bands from 213 irreducible k-points. The sums over the Fermi surface are at 300 K, without spin–orbit coupling. The plasma frequency is Drude's, unscreened. All electrons are taken to have one mean free path λ, which isn't calculated. Correlations that make electrons heavier are left out."], "values": {"plasma_frequency_eV": 4.53, "rms_fermi_velocity_1e5_m_per_s": 4.17, "resistivity_times_mean_free_path_1e-16_ohm_m2": 11.0, "lowest_plasma_frequency_eV": 4.1, "highest_plasma_frequency_eV": 4.73, "resistivity_times_mean_free_path_along_best_axis_1e-16_ohm_m2": 10.6, "resistivity_times_mean_free_path_along_worst_axis_1e-16_ohm_m2": 12.0}, "structure": {"cell": {"a": 4.031, "c": 22.461}, "sites": [["Zr", "3a", 0, 0, 0], ["Ni", "6c", 0, 0, 0.1294], ["Ni", "6c", 0, 0, 0.3961], ["Al", "3b", 0, 0, 0.5], ["Al", "6c", 0, 0, 0.2444]], "relaxed_in": "r²SCAN", "starting_structure": "a calculated one from the Alexandria database"}, "ground_state": {"method": "r²SCAN", "program": "dft", "energy_above_hull_meV_per_atom": 65, "magnetic_order": "none"}, "notes_on_the_results": {"notes": ["The plasma frequency is 4.73 eV in the ab plane and 4.10 along c, with a root mean square of 4.53. On their own k-mesh, these sums have 0.59 states per eV and atom at the Fermi level.", "The resistivity times λ is 10.6 × 10⁻¹⁶ Ω m² in the ab plane and 12.0 along c, with a harmonic mean of 11.0."]}, "run_times": {"this_property": ["r²SCAN single point with band energies (8 atoms, 500 k-points, bands at 98 k-points): 17 s on 4 vCPUs (Intel Xeon).", "r²SCAN single point with band energies, 2 runs (8 atoms, 500 k-points): 5 s (bands at 213 k-points) and 12 s (bands at 320 k-points) on 16 vCPUs.", "BoltzTraP2, band interpolation and Boltzmann transport, 2 runs (8 atoms, 6 bands): 5 s (98 irreducible k-points) and 5 s (213 irreducible k-points) on 4 vCPUs (AMD EPYC).", "Together these used 6.3 vCPU-minutes."]}}